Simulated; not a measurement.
{"formula": "Sm2Te4O11", "space_group": "C2/c", "property": "electric field gradients and quadrupole couplings", "method": {"name": "r²SCAN", "program": "our DFT code", "known_error": "In our tests on 74 crystals, 83 quadrupole couplings of various elements lay typically 10% from the measured ones, and within 25% four times in five, though small ones can be far off."}, "notes": ["The gradients are for atoms at rest. Vzz is the tensor's principal value of largest size. A coupling is the size of eQVzz/h, for the isotope's tabulated quadrupole moment Q (Stone, IAEA, INDC(NDS)-0833, 2021). A site's number counts its element's sites in the structure's order.", "Spin–orbit coupling is left out, which can move the gradients at and beside Te. In our tests it moved some heavy elements' by next to nothing, and Bi's in Bi₂Se₃ by over half.", "Any hyperfine field from the 4f moments of Sm is left out.", "The remaining notes are on the crystal's structure and ground state.", "Sm is calculated as trivalent, with its 4f electrons held in the core, so their moment and levels are left out. Its PAW file is pslibrary's, regenerated with an added f projector that was set by agreement with VASP.", "Sm's empty 4f level may really lie below the conduction band, and narrow the gap.", "The gap in r²SCAN is usually too narrow, unless a real 4f level lies inside it.", "The ground state's values with spin–orbit coupling are our DFT code's without it, plus the changes that VASP finds in r²SCAN, since our DFT code can't add it with our PAW files that hold 4f electrons in the core."], "caution": "Some of these results are doubtful; see the notes after them.", "values": {"sites": {"Sm": {"Vzz_1e21_V_per_m2": null}, "Te1": {"Vzz_1e21_V_per_m2": -50.4, "asymmetry": 0.51}, "Te2": {"Vzz_1e21_V_per_m2": -46.2, "asymmetry": 0.11}, "O1": {"Vzz_1e21_V_per_m2": 11.2, "asymmetry": 0.32, "Vzz_axis": "at 19° to its shortest bond (to Te)", "isotope": "17O", "quadrupole_coupling_size_MHz": 6.93, "highest_NQR_line_MHz": 2.04}, "O2": {"Vzz_1e21_V_per_m2": 11.0, "asymmetry": 0.11, "Vzz_axis": "towards a neighbouring Te", "isotope": "17O", "quadrupole_coupling_size_MHz": 6.8, "highest_NQR_line_MHz": 2.03}, "O3": {"Vzz_1e21_V_per_m2": 11.8, "asymmetry": 0.19, "Vzz_axis": "towards a neighbouring Te", "isotope": "17O", "quadrupole_coupling_size_MHz": 7.31, "highest_NQR_line_MHz": 2.18}, "O4": {"Vzz_1e21_V_per_m2": 12.0, "asymmetry": 0.1, "Vzz_axis": "towards a neighbouring Te", "isotope": "17O", "quadrupole_coupling_size_MHz": 7.41, "highest_NQR_line_MHz": 2.22}, "O5": {"Vzz_1e21_V_per_m2": 11.2, "asymmetry": 0.2, "Vzz_axis": "towards a neighbouring Te", "isotope": "17O", "quadrupole_coupling_size_MHz": 6.92, "highest_NQR_line_MHz": 2.06}, "O6": {"Vzz_1e21_V_per_m2": 10.3, "asymmetry": 0.59, "Vzz_axis": "towards a neighbouring Te", "isotope": "17O", "quadrupole_coupling_size_MHz": 6.39, "highest_NQR_line_MHz": 1.81}}}, "structure": {"cell": {"a": 12.563, "b": 5.202, "c": 16.299, "beta": 105.55}, "sites": [["Sm", "8f", 0.118, 0.2465, 0.037], ["Te", "8f", 0.1198, 0.2233, 0.6997], ["Te", "8f", 0.1304, 0.2197, 0.3736], ["O", "4e", 0, 0.6519, 0.25], ["O", "8f", 0.0245, 0.0887, 0.5982], ["O", "8f", 0.0718, 0.3831, 0.4542], ["O", "8f", 0.1462, 0.4471, 0.1694], ["O", "8f", 0.2078, 0.0418, 0.9445], ["O", "8f", 0.2525, 0.4337, 0.3733]], "relaxed_in": "r²SCAN", "starting_structure": "a measured one from the Crystallography Open Database"}, "ground_state": {"method": "r²SCAN", "program": "our DFT code", "energy_above_hull_meV_per_atom": 0, "magnetic_order_without_4f_moments": "none"}, "notes_on_the_results": {"notes": ["In 10²¹ V/m², Vzz comes out as −6.41 (asymmetry 0.90) at Sm. That isn't given as a value, since the 4f electrons are frozen as a round shell, which leaves out their own gradient.", "By Löwdin's projections, O1's p orbital along the axis of Vzz holds 1.47 electrons, and the two across it 1.81 each on average; O3's p orbital along the axis of Vzz holds 1.46 electrons, and the two across it 1.78 each on average; O4's p orbital along the axis of Vzz holds 1.46 electrons, and the two across it 1.79 each on average. These counts move charge from anions to cations, so they compare only between sites with like neighbours, and to about 0.03 electron. In our tests such counts followed large changes of a gradient, but not always those of about 10%.", "Where the asymmetry is near 1, Vzz's sign and axis say little."]}, "run_times": {"this_property": ["Our DFT code, r²SCAN single point with electric field gradients (34 atoms, 98 k-points): 27 s on 16 vCPUs (AMD EPYC).", "Our DFT code, r²SCAN single point (34 atoms, 98 k-points): 38 s on 16 vCPUs (AMD EPYC).", "Together these used 17 vCPU-minutes."]}}